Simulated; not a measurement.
{"formula": "Hf3ZrO8", "space_group": "P-1", "property": "point defect", "of": {"defect": "F on O's site", "site": ["O", "2i", 0.4289, 0.3458, 0.8335]}, "method": {"name": "HSE06 supercell at one k-point, with the atoms held where r²SCAN left them after a search in PBEsol, and corrected for its size", "program": "VASP 6.6.1, with our DFT code for the band gap and the permittivities, and pydefect 0.10.1 for the correction", "known_error": "Twenty donors' levels were 0.13 eV from measured ones on average, but the eight deeper than 0.1 eV were 0.3 off and the worst 1.2."}, "notes": ["Only the nearest neighbours are listed, so longer bonds may be left out.", "The remaining notes are on the crystal's structure and ground state.", "The gap in r²SCAN is typically 20 to 30% too narrow, by our tests."], "caution": "Some of these results are doubtful; see the notes after them.", "structure": {"cell": {"a": 5.124, "b": 5.304, "c": 10.385, "alpha": 89.94, "beta": 89.92, "gamma": 80.54}, "sites": [["Hf", "2i", 0.2232, 0.2082, 0.4791], ["Hf", "2i", 0.2236, 0.2084, 0.9794], ["Hf", "2i", 0.2244, 0.7089, 0.7712], ["Zr", "2i", 0.224, 0.7088, 0.2711], ["O", "2i", 0.0497, 0.9791, 0.1281], ["O", "2i", 0.0504, 0.4769, 0.1206], ["O", "2i", 0.0526, 0.9777, 0.6284], ["O", "2i", 0.0536, 0.4797, 0.6207], ["O", "2i", 0.4289, 0.3458, 0.8335], ["O", "2i", 0.4303, 0.342, 0.3333], ["O", "2i", 0.4306, 0.844, 0.4175], ["O", "2i", 0.4314, 0.8451, 0.9164]], "relaxed_in": "r²SCAN", "starting_structure": "an ordered model of a disordered alloy, made by putting other elements into a structure from the Materials Project or the Crystallography Open Database and relaxing it with the learned potential PET-OMat"}, "values": {"host_band_gap_eV": 5.51, "stable_charges": [1, 0], "further_charges_may_be_stable": true, "transition_levels": [{"charges": "+1/0", "above_valence_band_eV": null, "below_conduction_band_eV": null}]}, "ground_state": {"method": "r²SCAN", "program": "our DFT code", "energy_above_hull_meV_per_atom": 0, "magnetic_order": "none"}, "notes_on_the_results": {"notes": ["Charges from +1 to −1 were calculated, in a supercell of 96 atoms whose images lie 10.6 Å apart. There, at one mean-value k-point, away from Γ, VASP relaxed ten defect structures with PBEsol, and then, with r²SCAN, the best at each charge that the defect held. A relaxation stops, often at its first step in the second functional, once it is predicted to gain under 4 meV more in the first or 8 meV in the second, and that gain is counted. One that runs out of steps may have up to 50 meV left. The size correction (after Kumagai and Oba) uses a static permittivity of 15 to 21 by axis. Of three sites it is on the one that is lowest at a charge of +1, by 0.45 and 0.48 eV in PBEsol. Its other charges were started only there, and on another site its levels may differ. Of the eight sites that O has, only three were calculated.", "VASP then ran HSE06 on two of the defect's structures and on the perfect cell, with the atoms held. Those are the states that were stable in r²SCAN or might become so, and the hybrid hasn't tested any other charge. The valence-band top is the perfect cell's highest level, moved by r²SCAN's step from its k-point to the true top, and the gap of 5.5 eV is HSE06's by our DFT code. These values leave out spin–orbit coupling, which hardly changes the ground state's gap.", "As the Fermi level rises through the gap, the defect's charge goes from +1 to 0. (+1/0) isn't settled: at a charge of 0, the study in r²SCAN, with self-interaction taken out, traps its electron, and the hybrid binds it less than that study does, and by under 0.6 eV if at all, on a structure from that study. It isn't known whether the defect can turn negative.", "Counting from the valence-band top, the study from r²SCAN's energies, in the same gap, has (+1/0) at 4.85 eV. That study's energy at a charge of 0 isn't plain r²SCAN's, whose self-interaction tends to spread a carrier. The trapped electron's energy is taken from its orbital, as calculated in the same structure without that carrier.", "At a charge of +1, it has 2 Hf at 2.17 to 2.27 Å, 1 Zr at 2.18 Å and 2 O at 2.46 to 2.56 Å, where O had 2 Hf at 2.04 to 2.14 Å, 1 Zr at 2.06 Å and 2 O at 2.53 to 2.58 Å.", "With self-interaction taken out, the study in r²SCAN traps an electron 0.67 eV from the conduction-band bottom, at a charge of 0. Methods can differ by half an eV or more on such a carrier, even on one structure.", "At a charge of −1 the extra electrons spread widely from each of the search's usual starting structures that settled in PBEsol, whose conduction band lies too low. So four distorted starting structures were relaxed again at a k-point where that band lies 0.16 eV higher. None gave a settled structure with those electrons localised in the gap. A DX centre isn't ruled out.", "These further numbers aren't settled. A state at a charge of 0 isn't counted, since a carrier is bound less than in r²SCAN with its self-interaction taken out. If it is counted, then by HSE06's own states, at +1 and 0, (+1/0) lies 0.36 eV below the conduction-band bottom.", "No starting structure put a second electron into the first one's distortion, so a state with two may lie lower than any here, which would deepen its level or add one.", "HSE06 often makes so wide a gap too narrow, by a few tenths of an eV or, in the widest, by over 2 eV, so levels may lie further from one edge or both than is given, and one just inside the true gap may be missed."]}, "run_times": {"this_property": ["Our DFT code, r²SCAN single point (24 atoms, 40 k-points): 18 s on 4 vCPUs (AMD EPYC).", "Our DFT code, HSE06 single point with band energies (24 atoms, 18 k-points, bands at 2 k-points): 1.8 min on 16 vCPUs (AMD EPYC).", "Our DFT code, r²SCAN single point with band energies (24 atoms, 72 k-points, bands at 4 k-points): 12 s on 16 vCPUs (AMD EPYC).", "Our DFT code, r²SCAN DFPT Γ-point phonons, permittivity and Born charges with their ground state (24 atoms, 40 k-points, further k-points of its own for the field's response): 94 s on 16 vCPUs (AMD EPYC).", "pydefect, finite-size charge corrections, 17 runs: 2 to 4 s each on 4 vCPUs, summing to 48 s.", "Its runs, timed or not, include those on the perfect crystal, and the semilocal search for the defect's structures."]}}